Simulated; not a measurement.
{"formula": "MgSiN2", "space_group": "Pna2_1", "property": "Seebeck coefficient against doping and temperature", "of": {"carriers": "electrons"}, "method": {"name": "Boltzmann equation at a constant relaxation time, on r²SCAN's bands with spin–orbit coupling", "program": "The DFT code and BoltzTraP2 26.3.1", "known_error": "In our only tests with gaps over 1 eV in r²SCAN, on three oxides and TiCoSb, whose gaps reach 2.2 eV, it fell short of all 14 measured coefficients, typically by a third."}, "notes": ["BoltzTraP2 interpolated the bands from 239 k-points that symmetry leaves distinct, and misses further points near the edges by about 2 meV.", "Each mass is that of one parabolic band with as many electrons and the same conductivity or Seebeck coefficient.", "The values without an axis are for grains of all orientations side by side.", "While one sign of carrier conducts, the coefficient depends on how the relaxation time changes with energy, and not on its length. The second set of values has scattering in proportion to the density of states, which in doped crystals missed measurements by more, nearly always falling short, and sometimes had the wrong sign.", "The highest power factor is sought among the dopings of 10¹⁷ to 10²¹ per cm³ that give the coefficient the carriers' own sign, and leave the Fermi level within 0.5 eV of the gap.", "Doping only moves the Fermi level in the static crystal's bands, which is crude at 10²¹ per cm³. Phonon drag and polarons are left out, and whether the crystal can be so doped or so heated isn't calculated.", "The remaining notes are on the crystal's structure and ground state.", "The gap in r²SCAN is typically 20 to 30% too narrow, by our tests."], "caution": "Some of these results are doubtful; see the notes after them.", "structure": {"cell": {"a": 5.271, "b": 6.454, "c": 4.985}, "sites": [["Mg", "4a", 0.0846, 0.1228, 0], ["Si", "4a", 0.0701, 0.6255, 0.0124], ["N", "4a", 0.0484, 0.5953, 0.3594], ["N", "4a", 0.1094, 0.1557, 0.423]], "relaxed_in": "r²SCAN", "starting_structure": "a calculated one from the Materials Project"}, "values": {"net_doping_per_cm3": [1e+18, 1e+19, 1e+20, 1e+21], "seebeck_coefficient_microvolt_per_K": {"300 K": [-363, -177, -51, null], "600 K": [-454, -260, -97, null], "900 K": [-507, -312, -135, null]}, "seebeck_coefficient_with_scattering_by_density_of_states_microvolt_per_K": {"300 K": [-313, -136, -29, null], "600 K": [-403, -212, -61, null], "900 K": [-454, -260, -90, null]}, "seebeck_coefficient_by_axis_microvolt_per_K": {"a": {"300 K": [-363, -176, -51, null], "600 K": [-453, -259, -96, null], "900 K": [-506, -310, -134, null]}, "b": {"300 K": [-364, -177, -52, null], "600 K": [-454, -260, -98, null], "900 K": [-508, -312, -136, null]}, "c": {"300 K": [-363, -177, -51, null], "600 K": [-454, -260, -97, null], "900 K": [-508, -312, -136, null]}}, "conductivity_over_relaxation_time_1e18_per_ohm_m_s": {"300 K": [0.076, 0.75, 6.9, null], "600 K": [0.073, 0.72, 6.8, null], "900 K": [0.07, 0.69, 6.6, null]}, "conductivity_over_relaxation_time_by_axis_1e18_per_ohm_m_s": {"a": {"300 K": [0.075, 0.74, 6.8, null], "600 K": [0.072, 0.71, 6.6, null], "900 K": [0.069, 0.68, 6.4, null]}, "b": {"300 K": [0.077, 0.77, 7.1, null], "600 K": [0.075, 0.74, 7.0, null], "900 K": [0.072, 0.71, 6.8, null]}, "c": {"300 K": [0.075, 0.74, 6.9, null], "600 K": [0.072, 0.72, 6.7, null], "900 K": [0.069, 0.69, 6.5, null]}}, "fermi_level_above_the_conduction_band_bottom_eV": {"300 K": [-0.04, 0.03, 0.2, null], "600 K": [-0.14, -0.01, 0.19, null], "900 K": [-0.26, -0.08, 0.17, null]}, "conductivity_mass_in_electron_masses": {"300 K": [0.37, 0.38, 0.41, null], "600 K": [0.39, 0.39, 0.42, null], "900 K": [0.4, 0.41, 0.43, null]}, "seebeck_mass_in_electron_masses": {"300 K": [0.36, 0.36, 0.37, null], "600 K": [0.37, 0.37, 0.38, null], "900 K": [0.37, 0.37, 0.38, null]}, "highest_power_factor_over_relaxation_time_1e10_W_per_m_K2_s": {"300 K": 2.5, "600 K": 6.8, "900 K": 12}, "doping_at_that_power_factor_per_cm3": {"300 K": 2e+19, "600 K": 5e+19, "900 K": 1e+20}, "seebeck_coefficient_at_that_power_factor_microvolt_per_K": {"300 K": -129, "600 K": -136, "900 K": -138}, "gap_of_these_bands_eV": 4.76}, "ground_state": {"method": "r²SCAN", "program": "dft", "energy_above_hull_meV_per_atom": 0, "magnetic_order": "none"}, "notes_on_the_results": {"notes": ["The bands have a gap of 4.76 eV, against a gap of 4.76 eV without spin–orbit coupling.", "Within 0.3 eV of their bottom, the conduction bands have minima at Γ (one valley).", "A null Seebeck coefficient at one doping is where the Fermi level would lie over 0.5 eV beyond the gap, which wasn't calculated.", "The remaining notes are on the crystal's structure and ground state.", "Learned potentials relaxed some other structures of this formula and put them higher, and DFT didn't calculate them, so one may still be lower."]}, "run_times": {"this_property": ["r²SCAN+SOC single point with band energies, 3 runs (16 atoms, 72 k-points): from 30 s (bands at 79 k-points) to 3.0 min (bands at 146 k-points) on 16 vCPUs, summing to 4.2 min.", "BoltzTraP2, band interpolation and Boltzmann transport (16 atoms, 20 bands, 239 irreducible k-points): 9 s on 4 vCPUs (AMD EPYC).", "BoltzTraP2, band interpolation and search for valleys (16 atoms, 20 bands, 239 irreducible k-points): 3 s on 4 vCPUs (AMD EPYC).", "Together these used 68 vCPU-minutes."]}}